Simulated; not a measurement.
{"formula": "CrV2S6", "space_group": "P2/c", "property": "relaxed structure and formation energy", "method": {"name": "r²SCAN+rVV10", "program": "dft", "known_error": "On layered crystals in our tests, it missed measured formation enthalpies by 0.08 eV per atom and volumes by 1.9% on average. Its competing phases and elements may have used any of our builds. Put on one zero, their energies agreed within 0.13 meV per atom in nine of ten, but about one magnetic run in fifty ended in another state."}, "notes": ["A learned potential took the relaxation's first steps, and DFT finished it. No distortion of lower symmetry was looked for, except any that an order of spins or orbitals brings, so the crystal may be unstable against one.", "The hull is built from a list of measured and predicted phases of these elements, in the same method. Most of those were relaxed by a learned potential and then loosely by DFT, which in a few left the potential's cell as it was.", "In our tests the cohesive energies of 22 transition metals missed by 0.4 eV per atom on average, and a compound carries its elements' errors in proportion.", "A label such as S1 counts that element's sites, in the structure's order.", "The formation energy is relative to antiferromagnetic bcc Cr, bcc V and orthorhombic S₈.", "Its gap is called direct or indirect in the zone of the magnetic cell, which is twice as large as the crystal's primitive cell and folds its bands.", "r²SCAN+rVV10 can choose the wrong magnetic order, or give one to a crystal that really has none."], "caution": "Some of these results are doubtful; see the notes after them.", "values": {"formation_energy_eV_per_atom": -0.945, "energy_above_hull_meV_per_atom": 61, "cohesive_energy_eV_per_atom": 4.51, "band_gap_eV": 0.16, "gap_is_direct": false, "least_direct_gap_eV": 0.3, "density_g_per_cm3": 3.5, "volume_Å3_per_atom": 18.23, "magnetic_order": "antiferromagnetic", "kind_of_order_is_decided_in_this_method": true, "net_moment_μB_per_formula_unit": 0.0, "dimensions_of_bonding": 2, "is_polar": false, "nearest_neighbours_Å": {"V–S": 2.22, "Cr–S": 2.36}, "neighbours": {"Cr": "6 S (4 at 2.36 and 2 at 2.37 Å) and 2 V at 3.09 Å [CrS₆ octahedron, angles 87 to 93°]", "V": "6 S at 2.22 to 2.54 Å and 1 Cr at 3.09 Å [VS₆ octahedron, uneven bonds, angles 81 to 101°]", "S1": "2 V at 2.22 and 2.54 Å and 1 Cr at 2.36 Å", "S2": "1 V at 2.29 Å and 2 Cr at 2.36 and 2.37 Å", "S3": "3 V (1 at 2.22, 1 at 2.42 and 1 at 2.51 Å)"}, "shortest_distances_of_other_pairs_Å": {"V–V": 3.14, "Cr–Cr": 3.26}, "lowest_mixture_of_other_formulas": [{"formula": "V5S8", "space_group": "C2/m", "share_of_atoms": 0.421, "formation_energy_eV_per_atom": -1.218, "structure_is_from": "the Materials Project"}, {"formula": "VS4", "space_group": "C2/c", "share_of_atoms": 0.301, "formation_energy_eV_per_atom": -0.661, "structure_is_from": "the Materials Project"}, {"formula": "Cr2S3", "space_group": "R-3", "share_of_atoms": 0.278, "formation_energy_eV_per_atom": -1.059, "structure_is_from": "the Materials Project"}], "energy_above_that_mixture_meV_per_atom": 61}, "structure": {"cell": {"a": 7.074, "b": 3.262, "c": 15.059, "beta": 109.26}, "sites": [["Cr", "2e", 0, 0.2451, 0.25], ["V", "4g", 0.3294, 0.3303, 0.912], ["S", "4g", 0.0884, 0.2416, 0.4157], ["S", "4g", 0.2441, 0.2571, 0.7524], ["S", "4g", 0.4243, 0.2343, 0.0801]], "relaxed_in": "r²SCAN+rVV10", "before_relaxation": {"source": "a calculated one from the Alexandria database", "space_group": "C2/m", "cell": {"a": 15.918, "b": 3.211, "c": 7.443, "beta": 115.55}, "sites": [["Cr", "2a", 0, 0, 0], ["V", "4i", 0.341, 0, 0.6779], ["S", "4i", 0.1602, 0, 0.0925], ["S", "4i", 0.1742, 0, 0.5658], ["S", "4i", 0.4975, 0, 0.7679]]}}, "notes_on_the_results": {"notes": ["The crystal's relaxation began in space group C2/m with 9 atoms in the primitive cell, and didn't keep that symmetry.", "Through its 6 S, Cr shares edges with 2 Cr and 4 V. Through its 6 S, V shares edges with 2 Cr and 4 V.", "The strongest bonds, judged by their lengths, form layers, and the shortest contact between those is S–S at 3.55 Å.", "Another structure of this formula, one from Alexandria in space group P-1, is level with the crystal, and has nearly the same volume.", "The pattern of the opposed spins is in doubt, since the order that was lowest in rougher runs seems to lack a change of structure by which the ground state gained.", "Against the structure on which the magnetic orders were first compared, the lowest one's relaxation strains the crystal by up to 1.7% and shifts atoms by up to 0.27 Å.", "Calculated moments can open a gap as narrow as this crystal's in one that is really a metal, as r²SCAN's do in TaSe₂, though a real gap may also be wider."]}, "run_times": {"relaxation_and_ground_state": ["The learned potential PET-OMat, first guess at the structure, which DFT may not use (9 atoms): 11 s on 4 vCPUs (AMD EPYC).", "r²SCAN+rVV10 single point (9 atoms, 60 k-points, spin-polarised): 2.4 min on 4 vCPUs (AMD EPYC).", "r²SCAN+rVV10 single point, 5 runs (spin-polarised, light settings): from 17 s (9 atoms, 288 k-points) to 2.7 min (18 atoms, 144 k-points) on 16 vCPUs (AMD EPYC), summing to 6.9 min.", "r²SCAN+rVV10 relaxation, 15 runs (spin-polarised): from 18 s (9 atoms, 288 k-points, 6 steps) to 3.1 min (36 atoms, 64 k-points, 9 steps) on 16 vCPUs (AMD EPYC), summing to 17 min.", "r²SCAN+rVV10 single point, 18 runs (light settings): from 6 s (9 atoms, 288 k-points) to 21 s (18 atoms, 144 k-points, spin-polarised) on 16 vCPUs (AMD EPYC), summing to 3.7 min.", "r²SCAN+rVV10 single point with band energies, 3 runs (36 atoms, 192 k-points, spin-polarised): from 77 s (bands at 48 k-points) to 1.7 min (bands at 34 k-points) on 16 vCPUs (AMD EPYC), summing to 4.6 min.", "Together these used 8.8 vCPU-hours."]}}